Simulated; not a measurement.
{"formula": "IrAs3", "space_group": "Im-3", "property": "relaxed structure and ground state", "method": {"name": "SCAN", "program": "VASP 6.6.1", "in_general": "The crystal is relaxed with density functional theory in VASP, a plane-wave PAW code, using SCAN, a meta-GGA functional, with spin. DFT starts from a learned potential's guess (PET-MAD or PET-OMat) where that lies near the starting structure, and from the starting structure too where the guess goes far. A few collinear magnetic orders are tried wherever a moment survives, and the relaxation keeps the starting symmetry unless such an order lowers it. All this is at 0 K, for perfectly ordered crystals, without zero-point energy, spin–orbit coupling, a Hubbard U or long-range dispersion forces. VASP gives the energies, forces and stresses, and our own optimiser moves the atoms and the cell, with the stress corrected for the finite cutoff."}, "structure": {"cell": {"a": 8.468}, "sites": [["Ir", "8c", 0.25, 0.25, 0.25], ["As", "24g", 0, 0.1458, 0.3474]], "relaxed_in": "SCAN", "starting_structure": "a measured one from the Crystallography Open Database", "before_relaxation": {"space_group": "Im-3", "cell": {"a": 8.467}, "sites": [["Ir", "8c", 0.25, 0.25, 0.25], ["As", "24g", 0, 0.1454, 0.3477]]}}, "values": {"volume_Å3_per_atom": 18.98, "density_g_per_cm3": 9.12, "formation_energy_eV_per_atom": -0.534, "band_gap_eV": 0.36, "least_direct_gap_eV": 0.36, "magnetic_order": "none"}, "measured": ["Measured at an unlisted temperature: a = 8.467 Å (Acta Chemica Scandinavica A 28, 99, 1974; COD 9016517). The relaxed volume is the same. In the measured cell, the relaxed fractional coordinates put every atom within 0.01 Å of its measured place."], "notes_on_the_results": {"notes": ["Relaxed IrAs₃: space group Im-3, 16 atoms in the primitive cell, 18.98 Å³ per atom, 9.12 g/cm³", "Neighbours: Ir has 6 As at 2.44 Å [IrAs₆ octahedron, angles 84 to 96°]. As has 2 Ir at 2.44 Å and 2 As at 2.47 and 2.58 Å.", "Formation energy: −0.534 eV per atom, from fcc Ir (space group Fm-3m) and grey As (space group R-3m).", "Magnetism: no moments survive from a start with parallel spins.", "Band gap (SCAN): 0.36 eV, direct, at Γ."]}, "run_times": {"this_calculation": ["VASP, SCAN single point, 2 runs (16 atoms): 3.1 min (3×3×3 k-mesh, spin-polarised, light settings) and 4.6 min (4×4×4 k-mesh) on 4 vCPUs (AMD EPYC).", "The learned potential PET-OMat, finite-difference Hessian to precondition DFT's relaxation (16 atoms): 8 s on 4 vCPUs (AMD EPYC).", "VASP, SCAN relaxation (16 atoms, 32 k-points, 3 steps): 7.2 min on 16 vCPUs (AMD EPYC).", "VASP, SCAN single point with band energies (16 atoms, 4×4×4 k-mesh, bands at 39 k-points): 7.8 min on 16 vCPUs (AMD EPYC).", "Together these used 4.5 vCPU-hours."]}}